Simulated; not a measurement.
{"formula": "NaAgSn2Cl6", "space_group": "R3", "property": "spin–orbit splittings at the band edges", "method": {"name": "r²SCAN with spin–orbit coupling", "program": "dft", "known_error": "In our tests on 11 semiconductors with no atom heavier than tellurium, r²SCAN's split-off energies were typically 5% under the measured ones (in Carrier and Wei, arXiv:cond-mat/0403409), while its gaps are usually too narrow, and its spin splittings have had only one test against measurement (Sakano et al., arXiv:1205.3005)."}, "notes": ["The bands, and so the gap, were made self-consistent with spin–orbit coupling, with no atom moved.", "The ground state's gap with the coupling is from another run, whose band edges were sought in another way.", "Coordinates of k are in the reciprocal axes of the conventional cell.", "The remaining notes are on the crystal's structure and ground state.", "r²SCAN+rVV10 puts Cu's and Ag's filled d levels too high, so such a compound's gap is typically 1 to 2 eV too narrow, and can close."], "values": {"r²SCAN_gap_without_the_coupling_eV": 3.65, "r²SCAN_gap_with_the_coupling_eV": 3.54, "valence_top_at": "Γ", "conduction_bottom_at": "near k = (0.08, 0.25, 0.4)", "valence_spin_splitting_meV": 0, "valence_spin_splitting_coefficient_α_eV_Å": "under 0.05", "conduction_spin_splitting_meV": 100}, "structure": {"cell": {"a": 7.307, "c": 17.934}, "sites": [["Na", "3a", 0, 0, 0], ["Ag", "3a", 0, 0, 0.4897], ["Sn", "3a", 0, 0, 0.2029], ["Sn", "3a", 0, 0, 0.6977], ["Cl", "9b", 0.0391, 0.7414, 0.6058], ["Cl", "9b", 0.0378, 0.2963, 0.1082]], "relaxed_in": "r²SCAN+rVV10", "starting_structure": "a calculated one from the Alexandria database"}, "ground_state": {"method": "r²SCAN+rVV10", "program": "dft", "energy_above_hull_meV_per_atom": 39, "magnetic_order": "none"}, "notes_on_the_results": {"notes": ["Without the coupling, the valence edge at Γ has three levels within 237 meV. With it, the second pair of levels there lies 180 meV lower than the first, and the third 248 meV lower. The closest fit to one threefold level has a split-off energy of 80 meV. That doesn't count as a value, since the fit misses one of the levels by 21 meV.", "Without the coupling, the conduction edge isn't a threefold level that lies clear of the other bands, so it gets no split-off energy.", "Spins at the valence edge: the band's two branches lie within 1 meV of each other. Near Γ they have no splitting that is linear in k, or one with a coefficient under 0.05 eV Å. The fit gives about 0.030, which is too small to be resolved here.", "Spins at the conduction edge: the band's two branches lie 100 meV apart. The edge is a valley away from the k-points at which time reversal makes them meet, so it has no linear coefficient. Of such points the band comes nearest to the edge at the zone-boundary point k = (0, 0.5, 1), 37 meV higher, near which its branches part by 2αk, with α of 0.66 eV Å roughly along [1 0 0], 0.19 roughly along [1 2 0], and next to nothing at right angles to both."]}, "run_times": {"this_property": ["r²SCAN single point, 2 runs (10 atoms): 10 s (50 k-points) and 15 s (5×5×5 k-mesh) on 4 vCPUs (Intel Xeon).", "r²SCAN single point with band energies, 3 runs (10 atoms, 50 k-points): from 10 s (bands at 15 k-points) to 17 s (bands at 41 k-points) on 4 vCPUs (Intel Xeon), summing to 39 s.", "r²SCAN+SOC single point with band energies (10 atoms, 50 k-points, with a search for the band edges over many further k-points): 58 s on 16 vCPUs (Intel Xeon).", "Together these used 20 vCPU-minutes."]}}